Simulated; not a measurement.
{"formula": "TiFeGa2", "space_group": "P4/mmm", "property": "Bader charges", "method": {"name": "r²SCAN, with Bader's analysis of the density", "program": "our DFT code", "known_error": "In our tests on over 100 crystals, our DFT code's and VASP's mean charges of an element differed by 0.01 e in the median, and by about 0.3 e at most, in perchlorates, where our DFT code's match a calculation with all the electrons."}, "notes": ["A Bader charge is not an oxidation state: in a salt it's usually smaller, and in an alloy it also counts how the atoms share the space.", "Our own script averages the atoms' charges, and gives any maximum of the density on a bond between two like atoms of a non-metal or metalloid to those atoms.", "Electrons between the atoms, as in an electride, count as an atom's unless the density has a maximum there.", "The remaining notes are on the crystal's structure and ground state.", "r²SCAN puts the magnetic metals Cr, Fe and Co too low in energy beside many of their compounds, so one that has been made can seem unstable, most of all where that element is among its competing phases.", "r²SCAN can give a metal moments that are too large, or that the real one lacks, and can choose the wrong order."], "values": {"mean_charges_e": {"Ti": 1.22, "Fe": -0.14, "Ga": -0.54}, "mean_basin_volumes_Å3": {"Ti": 10.5, "Fe": 14.0, "Ga": 16.4}}, "structure": {"cell": {"a": 3.843, "c": 3.885}, "sites": [["Ti", "1a", 0, 0, 0], ["Fe", "1c", 0.5, 0.5, 0], ["Ga", "2e", 0, 0.5, 0.5]], "relaxed_in": "r²SCAN", "starting_structure": "a calculated one from the Alexandria database"}, "ground_state": {"method": "r²SCAN", "program": "our DFT code", "energy_above_hull_meV_per_atom": 15, "magnetic_order": "antiferromagnetic"}, "run_times": {"this_property": ["Our DFT code, r²SCAN single point with Bader charges (8 atoms, 9×9×9 k-mesh, spin-polarised): 45 s on 4 vCPUs (Intel Xeon)."]}}